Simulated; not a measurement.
{"formula": "AlSb", "space_group": "F-43m", "property": "surface energy and band edges", "of": {"face": "(1 0 0)", "termination": "half a plane of Al, with Sb at 1.54 Å beneath it as cut"}, "method": {"name": "r²SCAN+rVV10 on a slab, with HSE06 for the band edges that are marked so", "program": "dft", "known_error": "In our tests on ten faces, ionisation energies were on average 0.4 eV off in HSE06 and 0.8 in r²SCAN, and up to 1.1 and 1.7 too low (MgO), and seven faces' affinities 0.3 and 0.4 eV off on average, and up to 0.9 and 1.2; the surface energy is untested."}, "notes": ["The band edges are the crystal's own, and leave out the face's states in the gap.", "The cut leaves half of one plane on each side, and a face that ends in a whole plane can have very different values. The measurements needn't be of this ending.", "The cut breaks 10.5 Al–Sb (2.67 Å) bonds per nm², for the two new faces together.", "The slab is bare and stoichiometric. A learned potential (PET-OMat) chose its cut and starting positions, from which r²SCAN+rVV10 relaxed it, with its middle held. A reconstruction may have been missed.", "The remaining notes are on the crystal's structure and ground state.", "The gap in r²SCAN+rVV10 is typically 20 to 30% too narrow, by our tests.", "With spin–orbit coupling a gap in r²SCAN+rVV10 is usually too narrow, so it needn't be nearer the real one than the gap without."], "caution": "Some of these results are doubtful; see the notes after them.", "structure": {"cell": {"a": 6.159}, "sites": [["Al", "4a", 0, 0, 0], ["Sb", "4c", 0.25, 0.25, 0.25]], "relaxed_in": "r²SCAN+rVV10", "starting_structure": "a measured one from the Crystallography Open Database", "slab": {"atoms": 28, "thickness_A": 21.6, "surface_cell": {"a": 6.16, "b": 6.16, "gamma": 90.0}}}, "values": {"surface_energy_J_per_m2": 0.99, "ionisation_energy_eV": 5.11, "electron_affinity_eV": 3.67, "ionisation_energy_hse06_eV": 5.25, "electron_affinity_hse06_eV": 3.48, "gap_at_face_eV": 0.85, "empty_surface_states_below_conduction_bottom_eV": 0.59, "tensile_surface_stress_averaged_over_directions_N_per_m": 0.3, "outer_atoms_move_out_from_slab_middle_A": {"Al": -1.65}}, "measured": ["The measured ionisation energy is 5.22 eV, on the (110) face, from the photoelectric threshold, on a cleaved single crystal (Fischer, Physical Review, 1965).", "The measured electron affinity is 3.6 eV, on the (110) face, from photoelectric threshold and band gap, on a cleaved single crystal (Fischer, Physical Review, 1965).", "A measured value depends on the face, and on how clean and flat the surface was.", "Measured on AlSb (zincblende, F-43m): electron affinity 3.6 eV (300 K).", "Measured on AlSb (zincblende, F-43m): electron affinity 3.65 eV.", "Measured on AlSb (F-43m): ionisation energy 5.2 eV."], "ground_state": {"method": "r²SCAN+rVV10", "program": "dft", "energy_above_hull_meV_per_atom": 0, "magnetic_order": "none"}, "notes_on_the_results": {"notes": ["Relaxing moves Al atoms by up to 1.7 Å, so the values are of a face that has rearranged, and may no longer end as it was cut.", "The values leave out spin–orbit coupling, which takes the crystal's gap from 1.44 to 1.23 eV, and can move both band edges."]}, "run_times": {"this_property": ["The learned potential PET-OMat, first guess at the structure, which DFT may not use (2 atoms): 10 s on 4 vCPUs (AMD EPYC).", "The learned potential PET-OMat, screening and relaxations of candidate slabs, 4 runs (at most 128 atoms): from 21 s (1 face) to 61 s (7 faces) on 16 vCPUs (AMD EPYC), summing to 2.5 min.", "r²SCAN+rVV10 relaxation in a fixed cell, 4 runs (cell with vacuum): from 28 s (14 atoms, 12 k-points, 3 steps) to 1.9 min (20 atoms, 9 k-points, 6 steps) on 16 vCPUs, summing to 5.8 min.", "r²SCAN+rVV10 single point, 12 runs: from 4 s (2 atoms, 175 k-points) to 87 s (4 atoms, 1,976 k-points) on 4 vCPUs, summing to 5.7 min.", "r²SCAN+rVV10 single point, 12 runs: from 17 s (2 atoms, 3,588 k-points) to 11 min (60 atoms, 42 k-points, cell with vacuum) on 16 vCPUs, summing to 29 min.", "r²SCAN+rVV10 single point with band energies, 2 runs (cell with vacuum): 74 s (20 atoms, 35 k-points, bands at 26 k-points) and 2.1 min (28 atoms, 25 k-points, bands at 16 k-points) on 16 vCPUs (Intel Xeon).", "r²SCAN+rVV10 single point with band energies, 2 runs (2 atoms, bands at 1 k-point): 3 s (6×6×6 k-mesh) and 3 s (5×5×5 k-mesh) on 4 vCPUs (Intel Xeon).", "HSE06 single point with band energies (2 atoms, 6×6×6 k-mesh, bands at 3 k-points): 43 s on 16 vCPUs (Intel Xeon).", "HSE06 single point, 2 runs (cell with vacuum): 79 s (14 atoms, 12 k-points) and 3.3 min (20 atoms, 9 k-points) on 16 vCPUs.", "Together these used 13 vCPU-hours.", "These runs were for 6 cuts of its faces together."]}}